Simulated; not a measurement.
{"material": "K on ZnTe(110)", "family": "semiconductors under one contact", "design": {"semiconductor": "ZnTe", "face": "(110)", "contact": "K"}, "name": "K on ZnTe(110)", "semiconductor": "ZnTe", "semiconductor_face": "(110)", "contact": "K", "contact_structure": "bcc", "contact_space_group": "Im-3m", "spin": "none, so any magnetic order is left out", "terminating_element": null, "segregated_element": null, "method": "Periodic cells of alternating semiconductor and contact, each with two interfaces and its own orientation of the contact, which takes the strain. The learned potential PET-MAD chose each cell's endings and arrangement. Our DFT code then relaxed all but the semiconductor's middle in r²SCAN (PAW, 480 eV). A barrier joins r²SCAN's Fermi level to the bulk's HSE06 band edges through the electrostatic potential in that middle, with spin–orbit coupling in the valence edge. It and the interface energy are means of the cell's two interfaces. The interface energy is against the bulk semiconductor and the strained contact, whose strain energy is the learned potential's, at the chemical potentials given, which are in the middle of any range that is left free, and against the pure element for any added atoms. That with no reservoir has each cell at the potentials that favour it least, of those that the two crystals allow. A relaxation has settled once its forces are under 0.12 eV/Å and the next step promises under 0.03 eV, or once they are under 0.35 eV/Å and two steps have gained under 0.03 eV.", "check_against_measurements": {"summary": "The calculated electron barriers were compared with 84 published values, for cleanly laid metals and a few silicides on 16 semiconductors, and their difference between two semiconductors under one contact was 0.42 eV off (root mean square), or 0.38 eV without two partly finished cases. Diamond, SiC, GaN and ZnO were then set aside, as their barriers had been 0.6 to 1.2 eV off in separate checks of changing the contact, and on the other eleven it was 0.30 eV off, against 0.58 eV for predicting none, with barriers that were 0.16 eV too low on average, and nearly 0.4 eV on ZnS, ZnTe and CdTe. The difference between two contacts on one III–V crystal was worse than predicting none, and so was that between two nitrides or other such compounds on Si or Ge. On Ge, counting a later comparison, six of the seven contacts that were calculated under 0.35 eV measure 0.49 to 0.60. The ordered alloys, InAs, GaSb, AlSb, AlP, BP, BAs, BeTe, CdSe, the polar faces of CdS, compound contacts on any of these but Si and Ge, hole barriers, interface energies and the effect of changing the face are unchecked.", "properties": {"electron barrier": {"bar": "missed, with an error in a change of 0.42 eV, against a bar of 0.40 and 1.50 for predicting no change, once two partly finished cases are counted", "least_change_taken_as_resolved": "0.45 eV"}}, "failed": {"a barrier's change between two contacts on one III–V crystal": "an error in a change of 0.22 eV, against a bar of 0.40 and 0.17 for predicting no change", "a barrier's change between two nitrides or other such compounds on Si or Ge": "an error in a change of 0.36 eV, against a bar of 0.40 and 0.26 for predicting no change"}}, "notes": ["every interface is clean and at 0 K; the search lets the outer 3 to 4 Å of each crystal mix, which for a reactive metal can take up most or all of the contact, as that may be only 11 Å thick", "the search is short and can miss the lowest arrangement, and the barriers have no image lowering or band bending", "the k-mesh is shifted to leave out the zone's centre, so states at a band's very edge aren't sampled; a negative barrier means that the Fermi level lies in the band, and its size is rough", "VASP supplied the band edges' small steps from the k-mesh to the true extrema, and the spin–orbit shift"], "caution": "Some of these results are doubtful; see the notes after them.", "electron_barrier_eV": 1.54, "hole_barrier_eV": 0.42, "hse06_band_gap_eV": 1.96, "interface_energy_J_per_m2": -2.11, "interface_energy_with_no_reservoir_J_per_m2": -1.65, "values_are": "means over the cells", "cells_without_a_result": 0, "barrier_standard_error_eV": 0.14, "barrier_standard_error_is": "from the 0.14 eV by which such a contact's cells usually scatter", "chemical_potentials_against_the_elements_eV": {"Zn": -0.57, "Te": -0.57, "K": 0.0}, "cells": [{"contact_face": "(110)", "contact_strains_percent": [-0.9, -0.9], "area_angstrom2": 79.3, "formula": "K17Te38Zn30", "electron_barrier_eV": 1.54, "hole_barrier_eV": 0.42, "interface_energy_J_per_m2": -2.11, "rough_electron_barriers_at_the_semiconductors_upper_and_lower_faces_from_the_field_in_its_middle_eV": [1.45, 1.63], "depth_of_the_deepest_atom_whose_bonding_differs_from_the_bulks_angstrom": 4.3, "k_mesh": [4, 4, 1], "largest_force_eV_per_angstrom": 0.172, "relaxation_settled": false, "thickest_mixed_layer_angstrom": 5.5, "contact_atoms": 17, "contact_atoms_over_3.6_angstrom_from_the_semiconductors": 0, "structure_from_the_learned_potential": {"lattice_angstrom": [[4.324, 6.115, 0.0], [-8.647, 6.115, 0.0], [0.046, 1.837, 35.283]], "species": ["Te", "Te", "Zn", "Te", "Te", "K", "K", "K", "K", "Te", "Te", "Te", "Zn", "Zn", "Te", "Zn", "Zn", "Te", "Zn", "Te", "Te", "Te", "Te", "Zn", "Zn", "Zn", "Te", "Te", "Te", "Zn", "Zn", "Zn", "Te", "Te", "Te", "Zn", "Zn", "Zn", "Te", "Te", "Te", "Zn", "Zn", "Zn", "Te", "Te", "Te", "Zn", "Zn", "Zn", "Te", "Te", "Te", "Zn", "Zn", "Zn", "Zn", "Te", "Zn", "Te", "Te", "Zn", "Zn", "Zn", "Te", "Te", "K", "Te", "K", "K", "K", "K", "Zn", "Te", "Te", "Te", "Te", "K", "K", "K", "K", "K", "K", "K", "K"], "cartesian_positions_angstrom": [[1.258, 7.794, -15.422], [-3.117, 11.387, -16.299], [-6.355, 6.675, -14.43], [1.056, 2.748, -13.8], [-3.842, 6.606, -13.818], [-2.422, 3.543, -12.523], [3.146, 5.691, -13.296], [-2.114, 8.021, -10.914], [-6.185, 7.142, -11.061], [-4.326, 10.798, -9.984], [-4.304, 4.606, -9.811], [-0.057, 4.776, -9.863], [-2.158, 3.545, -9.002], [2.15, 3.717, -9.095], [-2.203, 7.734, -7.578], [-4.277, 12.134, -7.68], [-4.219, 6.084, -7.599], [-6.471, 7.655, -7.595], [-0.131, 6.193, -7.532], [2.182, 7.57, -7.517], [-4.324, 4.586, -5.405], [-4.324, 10.701, -5.405], [0.0, 4.586, -5.405], [-2.162, 9.172, -5.405], [-6.486, 9.172, -5.405], [-2.162, 3.057, -5.405], [-2.162, 7.643, -3.243], [-6.486, 7.643, -3.243], [-2.162, 1.529, -3.243], [-4.324, 6.115, -3.243], [-8.647, 6.115, -3.243], [0.0, 6.115, -3.243], [-4.324, 4.586, -1.081], [-4.324, 10.701, -1.081], [0.0, 4.586, -1.081], [-2.162, 9.172, -1.081], [-6.486, 9.172, -1.081], [-2.162, 3.057, -1.081], [-2.162, 7.643, 1.081], [-6.486, 7.643, 1.081], [-2.162, 1.529, 1.081], [-4.324, 6.115, 1.081], [-8.647, 6.115, 1.081], [0.0, 6.115, 1.081], [-4.324, 4.586, 3.243], [-4.324, 10.701, 3.243], [0.0, 4.586, 3.243], [-2.162, 9.172, 3.243], [-6.486, 9.172, 3.243], [-2.162, 3.057, 3.243], [-2.162, 7.643, 5.405], [-6.486, 7.643, 5.405], [-2.162, 1.529, 5.405], [-4.324, 6.115, 5.405], [-8.647, 6.115, 5.405], [0.0, 6.115, 5.405], [-2.075, 9.61, 7.036], [-0.035, 4.579, 7.586], [-2.215, 3.018, 7.568], [-4.24, 4.686, 7.599], [-4.363, 10.712, 7.622], [-6.536, 9.093, 7.638], [0.045, 0.586, 9.154], [0.062, 6.147, 9.654], [2.118, 7.731, 9.935], [-6.51, 7.874, 9.993], [-4.628, 5.05, 10.783], [-1.638, 6.342, 11.555], [1.214, 4.313, 12.434], [0.539, 8.201, 13.283], [-3.327, 8.498, 13.651], [0.325, 0.412, 12.753], [-2.052, 5.369, 14.158], [-4.913, 5.335, 14.098], [-0.942, 3.021, 14.637], [3.413, 4.601, 15.377], [-1.339, 6.984, 16.278], [2.245, 7.116, 17.208], [-3.428, 3.879, 16.62], [-2.358, 10.197, 16.965], [1.924, 1.623, 15.746], [-0.854, 7.182, 20.051], [-4.092, 6.512, 18.764], [3.647, 4.495, 19.102], [-0.069, 4.067, 18.064]]}, "structure_relaxed_in_r2scan": {"lattice_angstrom": [[4.324, 6.115, 0.0], [-8.647, 6.115, 0.0], [0.002, 2.12, 35.412]], "species": ["Te", "Te", "Zn", "Te", "Te", "K", "K", "K", "K", "Te", "Te", "Te", "Zn", "Zn", "Te", "Zn", "Zn", "Te", "Zn", "Te", "Te", "Te", "Te", "Zn", "Zn", "Zn", "Te", "Te", "Te", "Zn", "Zn", "Zn", "Te", "Te", "Te", "Zn", "Zn", "Zn", "Te", "Te", "Te", "Zn", "Zn", "Zn", "Te", "Te", "Te", "Zn", "Zn", "Zn", "Te", "Te", "Te", "Zn", "Zn", "Zn", "Zn", "Te", "Zn", "Te", "Te", "Zn", "Zn", "Zn", "Te", "Te", "K", "Te", "K", "K", "K", "K", "Zn", "Te", "Te", "Te", "Te", "K", "K", "K", "K", "K", "K", "K", "K"], "cartesian_positions_angstrom": [[1.355, 7.774, -15.571], [-3.076, 11.39, -16.423], [-6.326, 6.688, -14.56], [1.091, 2.752, -13.904], [-3.838, 6.571, -13.858], [-2.411, 3.476, -12.594], [3.223, 5.649, -13.482], [-2.177, 8.024, -10.945], [-6.197, 7.153, -11.126], [-4.359, 10.832, -10.005], [-4.292, 4.622, -9.824], [-0.057, 4.778, -9.843], [-2.158, 3.541, -8.997], [2.147, 3.704, -9.083], [-2.197, 7.745, -7.586], [-4.274, 12.129, -7.692], [-4.2, 6.077, -7.599], [-6.463, 7.645, -7.59], [-0.137, 6.198, -7.52], [2.179, 7.568, -7.506], [-4.324, 4.586, -5.405], [-4.324, 10.701, -5.405], [0.0, 4.586, -5.405], [-2.162, 9.172, -5.405], [-6.486, 9.172, -5.405], [-2.162, 3.057, -5.405], [-2.162, 7.643, -3.243], [-6.486, 7.643, -3.243], [-2.162, 1.529, -3.243], [-4.324, 6.115, -3.243], [-8.647, 6.115, -3.243], [0.0, 6.115, -3.243], [-4.324, 4.586, -1.081], [-4.324, 10.701, -1.081], [0.0, 4.586, -1.081], [-2.162, 9.172, -1.081], [-6.486, 9.172, -1.081], [-2.162, 3.057, -1.081], [-2.162, 7.643, 1.081], [-6.486, 7.643, 1.081], [-2.162, 1.529, 1.081], [-4.324, 6.115, 1.081], [-8.647, 6.115, 1.081], [0.0, 6.115, 1.081], [-4.324, 4.586, 3.243], [-4.324, 10.701, 3.243], [0.0, 4.586, 3.243], [-2.162, 9.172, 3.243], [-6.486, 9.172, 3.243], [-2.162, 3.057, 3.243], [-2.162, 7.643, 5.405], [-6.486, 7.643, 5.405], [-2.162, 1.529, 5.405], [-4.324, 6.115, 5.405], [-8.647, 6.115, 5.405], [0.0, 6.115, 5.405], [-1.909, 9.183, 7.526], [-0.012, 4.727, 7.648], [-2.127, 3.128, 7.53], [-4.21, 4.703, 7.579], [-4.256, 10.599, 7.589], [-6.534, 9.143, 7.652], [-0.067, 0.532, 9.063], [-0.617, 7.182, 9.038], [2.043, 7.778, 9.834], [-6.515, 7.671, 9.857], [-4.588, 4.757, 10.809], [-1.973, 6.963, 11.423], [0.245, 4.27, 11.071], [0.419, 8.059, 13.537], [-3.639, 8.725, 13.72], [0.098, 0.424, 12.725], [-2.231, 5.654, 13.844], [-5.096, 5.46, 14.054], [-0.996, 3.377, 14.414], [3.273, 4.852, 15.636], [-1.491, 7.214, 16.32], [2.178, 7.505, 17.226], [-3.379, 4.321, 16.577], [-2.364, 10.431, 16.954], [1.742, 1.832, 15.637], [-0.872, 7.453, 20.032], [-4.127, 6.763, 18.841], [3.677, 4.737, 19.096], [0.03, 4.375, 17.889]]}}], "notes_on_the_results": {"notes": ["in cell 1 the two interfaces together are rich in the semiconductor's anions, as the search could choose among a face's endings and add atoms; a real contact with fewer to draw on could have another barrier", "in cell 1 none of the contact's atoms is clear of the semiconductor's, so the Fermi level is the reacted layer's, which needn't be a metal", "the relaxation of cell 1 stopped before it had settled, so those values aren't a fully relaxed interface's", "in its cell the two crystals have mixed, so the interface isn't abrupt: the barrier there is that of the mixed layer found, and not of the contact's own crystal and face, and the interface energy includes the heat of that reaction, as far as this thin cell and short search let it go", "the search could add or remove atoms at the chemical potentials given, as if from a reservoir, and the interface energy includes what that gained; had the two crystals been their only source, with pure elements left over, the same cells would give −1.65 J/m², or less if those elements reacted in turn", "in cell 1 the thin contact has sheared, changed its structure or lost its order, as most atoms in its middle have left its crystal's sites, and the interface energy includes what that gained", "the calculated gap is 0.2 to 0.4 eV narrower than the measured one"]}, "run_times": ["structure search with the learned potential PET-MAD (85 atoms): 663 s on 16 vCPUs (AMD EPYC).", "r²SCAN relaxation in our DFT code (85 atoms): 556 s on 16 vCPUs (AMD EPYC).", "r²SCAN single point in our DFT code (85 atoms): 545 s on 16 vCPUs (AMD EPYC)."]}